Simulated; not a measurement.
{"formula": "EuRu2As2", "space_group": "I4/mmm", "property": "magnetic moments under pressure", "method": {"name": "r²SCAN, from cells of slightly less and more volume with the shape and atoms relaxed, at 0 K", "program": "dft", "known_error": "In our tests of r²SCAN on three strongly magnetic metals, the net moment's fall with pressure was within 12% of the measured one in two of them, but three times too small in YFe₂, and in 29 crystals whose d ln m/d ln V was 1 or more, another meta-GGA found no magnetic order in half, and typically differed by a factor of two in the rest."}, "notes": ["The remaining notes are on the crystal's structure and ground state.", "r²SCAN puts Eu's filled 4f levels too high, which narrows the gap of a compound of divalent Eu or closes it, and its volume can be 5% too small.", "r²SCAN can choose the wrong magnetic order in a metal."], "structure": {"cell": {"a": 4.172, "c": 10.804}, "sites": [["Eu", "2a", 0, 0, 0], ["Ru", "4d", 0, 0.5, 0.25], ["As", "4e", 0, 0, 0.3627]], "relaxed_in": "r²SCAN", "starting_structure": "a calculated one from the Materials Project"}, "values": {"log_moment_slope_with_log_volume": 0.12, "hydrostatic_bulk_modulus_GPa": 63.5}, "ground_state": {"method": "r²SCAN", "program": "dft", "energy_above_hull_meV_per_atom": 0, "magnetic_order": "ferromagnetic"}, "notes_on_the_results": {"notes": ["With 2% less and more volume (steps of 0.02 in ln V), and the shape and atoms relaxed, in the same magnetic order, the pressure changes by +1.34 and −1.20 GPa, which is a bulk modulus of 63.5 GPa. Each 1% of volume changes a by 0.04% and c by 0.92%.", "The integral of the spin density's size, which is 1.43 μB per atom, changes by −0.30% when squeezed and by +0.17% when stretched, so d ln m/d ln V is 0.12. The net moment changes by +0.016 and −0.010 μB per formula unit."]}, "run_times": {"this_property": ["r²SCAN relaxation in a fixed cell, 5 runs (5 atoms, 972 k-points, spin-polarised): from 10 s (2 steps) to 16 s (3 steps) on 16 vCPUs (AMD EPYC), summing to 65 s."]}}